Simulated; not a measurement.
{"formula": "SrMnAs2", "space_group": "P4/nmm", "property": "orbital make-up of the electronic states", "method": {"name": "r²SCAN, with Löwdin's projections of the states", "program": "our DFT code", "known_error": "In our tests on 61 crystals, our DFT code and VASP agreed within 0.05 eV on a centre and 1 point on a share nine times in ten, but another choice of orbitals often changes a share by 10 to 60% of itself, and typically moves a centre by 0.1 eV, or by 0.3 for an early metal's d and 0.7 for a metal's p."}, "notes": ["Our DFT code projects the states on free atoms' orbitals, made orthogonal by Löwdin's method, and our own script averages over energy, so counts and shares are approximate.", "A shell's centre is the mean energy of the middle 80% of its filled states, over all its element's atoms, and its marks are the means around their 10% and 90% points. Its count includes its share of the bonds, so a formally empty shell has one too.", "Energies are from the Fermi level, and states are counted down to −12 eV, or −17 for As 4s and As 4p. A shell may have gaps between its marks, so its centre is a mean and needn't be a level. Weight in a distant band can pull a mark far out, and the centre too.", "Densities of states are of both spins, and are converged to about 5%, except beside narrow peaks and in dips. Those at the Fermi level are averaged over about 0.1 eV, so beside a steep edge they take in its tail.", "The rest of the states lies in shells that aren't named, such as most elements' outer s, or in no orbital, as between the atoms. Most metals' empty p shells aren't projected on, so their neighbours' counts and shares take in part of that weight.", "The empty d shell of Sr is projected on for the shares, and not for the counts.", "The d shell of Sr is wide enough to take in part of the neighbours' states, so its weight at the Fermi level can be too high.", "The remaining notes are on the crystal's structure and ground state.", "r²SCAN can give a metal moments that are too large, or that the real one lacks, and can choose the wrong order."], "caution": "The crystal's structure or ground state is in some doubt; see the notes after the results.", "structure": {"origin_choice": 2, "cell": {"a": 4.062, "c": 11.234}, "sites": [["Sr", "2c", 0.25, 0.25, 0.2795], ["Mn", "2a", 0.75, 0.25, 0], ["As", "2b", 0.75, 0.25, 0.5], ["As", "2c", 0.25, 0.25, 0.8637]], "relaxed_in": "r²SCAN", "starting_structure": "a calculated one from the Alexandria database"}, "values": {"filled_shells": {"Mn 3d": {"electrons_per_atom": 5.6, "centre_eV": -3.5, "lower_mark_eV": -4.8, "upper_mark_eV": -1.5}, "As 4s": {"electrons_per_atom": 1.8, "centre_eV": -10.77, "lower_mark_eV": -11.9, "upper_mark_eV": -6.6}, "As 4p": {"electrons_per_atom": 4.1, "centre_eV": -2.75, "lower_mark_eV": -5.0, "upper_mark_eV": -0.9}}, "states_at_the_fermi_level_per_eV_per_atom": 0.17, "shares_at_the_fermi_level_percent": {"As 4p": 62, "Sr 4d": 32, "As 4s": 2, "Mn 3d": 2, "the rest": 2}, "states_at_the_fermi_level_per_eV_per_atom_of_its_element": {"Sr 4d": 0.21, "Mn 3d": 0.016, "As 4s": 0.008, "As 4p": 0.21}}, "ground_state": {"method": "r²SCAN", "program": "our DFT code", "energy_above_hull_meV_per_atom": 35, "magnetic_order": "antiferromagnetic"}, "notes_on_the_results": {"notes": ["Within 1.5 eV of the Fermi level the density of states, per eV and atom and averaged over about 0.1 eV, is highest (0.92) at −1.30 eV. It stays above half of that from −2.93 to −0.93 eV, which reaches beyond those 1.5 eV. Within 1.5 eV of the Fermi level it is lowest (0.082) at +0.15 eV.", "The remaining notes are on the crystal's structure and ground state.", "The crystal lies 35 meV per atom above another structure of this formula, one from our own calculations in space group Imm2."]}, "run_times": {"this_property": ["Our DFT code, r²SCAN single point with density of states, 4 runs (8 atoms, 1,536-point k-mesh for the density of states, spin-polarised): from 45 s to 71 s (both of those: 845 k-points) on 16 vCPUs (AMD EPYC), summing to 3.9 min.", "Of these, the runs added for the analysis of the shells (methods run: r²SCAN) used 35 vCPU-minutes.", "Of these, the runs added for the analysis of the Fermi level (methods run: r²SCAN) used 27 vCPU-minutes.", "A calculation may also rest on runs that weren't added for it."]}}